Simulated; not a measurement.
{"formula": "Ag2InGaSe4", "space_group": "I-4", "property": "shifts of the vibrations at Γ with pressure", "method": {"name": "harmonic modes at Γ, from force constants by displacements in r²SCAN+rVV10, in cells with 2% less and more volume, with the shape and atoms relaxed", "program": "The DFT code, with our own scripts for the modes and their slopes", "known_error": "In our tests on 14 insulators without moments, half of 62 measured slopes, all under 10 cm⁻¹ per GPa, were met within 0.4, and nine in ten within 1.1."}, "notes": ["A Grüneisen parameter is −d ln ν/d ln V, and a slope is that times the frequency over the bulk modulus, both at zero pressure and 0 K.", "Under 50 cm⁻¹ neither a Grüneisen parameter nor a slope counts as a value, since a small error in the forces can change them much.", "In our tests, two codes' Grüneisen parameters differed by up to 0.15 for lines above 170 cm⁻¹, and mostly by up to 0.4 for those from 90 to 150, and none under 90 was compared. For a line near 90 cm⁻¹ that pressure softens fast, they were −5.9 and −4.4.", "Polar modes are taken at their transverse frequencies.", "The remaining notes are on the crystal's structure and ground state.", "r²SCAN+rVV10 puts Cu's and Ag's filled d levels too high, so such a compound's gap is typically 0.6 to 1.1 eV too narrow, and can close."], "caution": "Some of these results are doubtful; see the notes after them.", "structure": {"cell": {"a": 6.048, "c": 11.377}, "sites": [["Ag", "2a", 0, 0, 0], ["Ag", "2c", 0, 0.5, 0.25], ["In", "2b", 0, 0, 0.5], ["Ga", "2d", 0, 0.5, 0.75], ["Se", "8g", 0.2316, 0.2643, 0.6312]], "relaxed_in": "r²SCAN+rVV10", "starting_structure": "a calculated one from the Materials Project"}, "values": {"highest_mode_slope_cm-1_per_GPa": 6.7, "highest_mode_gruneisen_parameter": 1.58, "least_gruneisen_parameter_of_modes_from_50_cm-1": -0.3, "modes": [{"frequency_cm-1": 19, "symmetry": "E", "allowed_in": "Raman and infrared", "gruneisen_parameter": null, "slope_cm-1_per_GPa": null, "kinetic_energy_and_motion": "Ag 64%, Se 30%"}, {"frequency_cm-1": 48, "symmetry": "B", "allowed_in": "Raman and infrared", "gruneisen_parameter": null, "slope_cm-1_per_GPa": null, "kinetic_energy_and_motion": "Ag 46%, In 24%, Se 21%"}, {"frequency_cm-1": 53, "symmetry": "B", "allowed_in": "Raman and infrared", "gruneisen_parameter": 0.1, "slope_cm-1_per_GPa": 0.1, "kinetic_energy_and_motion": "Ag 75%"}, {"frequency_cm-1": 70, "symmetry": "E", "allowed_in": "Raman and infrared", "gruneisen_parameter": -0.3, "slope_cm-1_per_GPa": -0.4, "kinetic_energy_and_motion": "In 29%, Ag 27%, Se 27%"}, {"frequency_cm-1": 122, "symmetry": "E", "allowed_in": "Raman and infrared", "gruneisen_parameter": 2.0, "slope_cm-1_per_GPa": 4.2, "kinetic_energy_and_motion": "Ag 49%, Se 25%"}, {"frequency_cm-1": 141, "symmetry": "B", "allowed_in": "Raman and infrared", "gruneisen_parameter": 1.3, "slope_cm-1_per_GPa": 3.2, "kinetic_energy_and_motion": "Se 33%, Ag 28%, In 25%"}, {"frequency_cm-1": 149, "symmetry": "B", "allowed_in": "Raman and infrared", "gruneisen_parameter": 1.6, "slope_cm-1_per_GPa": 4.3, "kinetic_energy_and_motion": "Se 71%, Ag 20%"}, {"frequency_cm-1": 153, "symmetry": "A", "allowed_in": "Raman", "gruneisen_parameter": 1.7, "slope_cm-1_per_GPa": 4.5, "kinetic_energy_and_motion": "Se 100%"}, {"frequency_cm-1": 159, "symmetry": "E", "allowed_in": "Raman and infrared", "gruneisen_parameter": 2.3, "slope_cm-1_per_GPa": 6.4, "kinetic_energy_and_motion": "Se 69%, Ag 29%"}, {"frequency_cm-1": 171, "symmetry": "A", "allowed_in": "Raman", "gruneisen_parameter": 1.5, "slope_cm-1_per_GPa": 4.5, "kinetic_energy_and_motion": "Se 100%"}, {"frequency_cm-1": 200, "symmetry": "A", "allowed_in": "Raman", "gruneisen_parameter": 1.26, "slope_cm-1_per_GPa": 4.4, "kinetic_energy_and_motion": "Se 100%"}, {"frequency_cm-1": 208, "symmetry": "E", "allowed_in": "Raman and infrared", "gruneisen_parameter": 1.4, "slope_cm-1_per_GPa": 5.1, "kinetic_energy_and_motion": "Se 58%, In 37%"}, {"frequency_cm-1": 214, "symmetry": "B", "allowed_in": "Raman and infrared", "gruneisen_parameter": 1.47, "slope_cm-1_per_GPa": 5.5, "kinetic_energy_and_motion": "Se 67%, In 30%"}, {"frequency_cm-1": 236, "symmetry": "B", "allowed_in": "Raman and infrared", "gruneisen_parameter": 1.46, "slope_cm-1_per_GPa": 6.0, "kinetic_energy_and_motion": "Ga 50%, Se 50%; stretches Ga–Se"}, {"frequency_cm-1": 241, "symmetry": "E", "allowed_in": "Raman and infrared", "gruneisen_parameter": 1.58, "slope_cm-1_per_GPa": 6.7, "kinetic_energy_and_motion": "Ga 53%, Se 47%; stretches Ga–Se"}], "bulk_modulus_GPa": 57, "percent_change_of_axes_for_1_percent_of_volume": {"a": 0.29, "c": 0.42}}, "ground_state": {"method": "r²SCAN+rVV10", "program": "dft", "energy_above_hull_meV_per_atom": 1, "magnetic_order": "none"}, "notes_on_the_results": {"notes": ["The lowest frequency is too near zero to tell whether the crystal would distort, since for such a vibration a real one under 20 cm⁻¹ can't be told from an imaginary one.", "A separate calculation of its harmonic spectrum, by frozen waves, found no imaginary mode at its own wavevectors."]}, "run_times": {"this_property": ["r²SCAN+rVV10 relaxation in a fixed cell, 7 runs (8 atoms, 200 k-points): from 5 s (1 step) to 14 s (3 steps) on 16 vCPUs, summing to 65 s.", "r²SCAN+rVV10 finite-difference Γ-point phonons with their ground state, 4 runs (8 atoms): from 1.7 min (200 k-points) to 6.7 min (800 k-points) on 16 vCPUs (AMD EPYC), summing to 20 min.", "Together these used 5.6 vCPU-hours."]}}